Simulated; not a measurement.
{"material": "amorphous Si₄₀Sb₂₂Te₃₈", "family": "selector and phase-change alloys", "design": {"base": "Sb", "second": "Si", "second_percent": 40, "third": "Te", "third_percent": 38, "fourth": null, "fourth_percent": 0}, "nominal_atomic_percent": {"Sb": 22.0, "Si": 40.0, "Te": 38.0}, "method": "One cell of this glass, which learned potentials quenched from the melt and DFT then relaxed. One cell's values scatter about the glass's. The melts were cooled under a load, which was chosen to bring six trial glasses near their measured densities. So fast a quench leaves more disorder than a real glass has, and the composition may really crystallise or unmix. VASP then calculated the cells in r²SCAN+rVV10 at one k-point, without spin. A cell counts as relaxed if no force is over 0.15 eV/Å. A learned potential proposes how the ions follow a strain or a field, and directions in which it slides are pinned. That can leave one cell's modulus a fifth too high. The moduli are Voigt's averages, an upper bound. Neighbours are counted within 0.4 Å of the sum of their covalent radii but not across four-membered rings, and their means are over the atoms. The mean bond length averages each kind of bond's median. The formation energy is from the elements' crystals and molecules, whose runs had their own cutoff and k-meshes, with no correction. The electrons' responses are plain r²SCAN's. The spectrum is of independent electrons on a finer mesh, with the empty bands raised by HSE06's shift. Tauc's line is fitted where α is 100,000 to 400,000 per cm. The index is at 1550 nm, from that spectrum alone. The index leaves out the defects' absorption, below the Tauc gap or under 0.25 eV in r²SCAN. A nearly gapless cell's index can be a fifth from the others'.", "check_against_measurements": {"summary": "Against measurements on chalcogenide films and glasses, this method's mean error, and its root-mean-square error in a change, were: density 3% low and 4% (32 cases, and 1 with no value); Young's modulus 14% low and 20% (32 cases); index 7% high and 11% (18 cases); dielectric constant κ 4% high and 24% (8 cases, and 2 with no value); Tauc gap 22% low and 29% (27 cases). Over amorphous materials of all sorts, they were 1% high and 2% for 50 bond lengths, and 1% high and 13% for 53 coordination numbers. Between like materials the Tauc gap did no better than predicting no change. There were too few cases to judge dielectric constant κ. No formation energy or thermal conductivity was compared.", "properties": {"density": {"bar": "met", "least_change_taken_as_resolved": "10%"}, "Young's modulus": {"bar": "missed, with an error in a change of 20%, against a bar of 13% and 44% for predicting no change", "least_change_taken_as_resolved": "22%"}, "refractive index": {"bar": "missed, with an error in a change of 11%, against a bar of 3.5% and 22% for predicting no change", "least_change_taken_as_resolved": "13%"}, "mean bond length": {"bar": "missed, with an error in a change of 2.7% among films, against a bar of 2% and 22% for predicting no change", "least_change_taken_as_resolved": "4%"}, "mean coordination number": {"bar": "missed, with an error in a change of 13% (15% among films), against a bar of 10% and 69% for predicting no change", "least_change_taken_as_resolved": "17%"}}, "failed": {"Tauc gap, between like materials": "an error in a change of 29%, against a bar of 9% and 24% for predicting no change"}}, "atoms_in_the_cell": {"Sb": 22, "Si": 40, "Te": 38}, "density_g_per_cm3": 4.606, "youngs_modulus_gpa": 29.283, "mean_coordination": 3.08, "mean_bond_length_angstrom": 2.589, "formation_energy_ev_per_atom": 0.085, "static_dielectric_constant": 17.399, "refractive_index": 3.973, "tauc_gap_ev": 0.663, "bulk_modulus_gpa": 19.553, "shear_modulus_gpa": 11.709, "electronic_dielectric_constant": 12.824, "hse06_gap_between_levels_at_gamma_ev": 0.719, "failures": [], "structure_from_the_learned_potential": {"cubic_cell_side_angstrom": 14.583, "positions_angstrom": {"Sb": [[7.162, 8.644, 12.755], [4.06, 12.85, 3.317], [9.999, 12.125, 8.773], [1.621, 1.285, 2.742], [3.325, 9.824, 5.38], [1.264, 13.338, 10.286], [7.96, 7.3, 0.65], [8.694, 0.388, 5.896], [0.322, 8.231, 11.182], [12.123, 7.404, 10.947], [4.555, 1.311, 6.064], [5.427, 9.137, 3.432], [3.207, 11.971, 8.598], [6.08, 9.105, 8.769], [7.76, 8.357, 5.284], [3.705, 4.367, 13.898], [12.468, 1.152, 12.954], [13.819, 8.294, 5.643], [13.191, 3.431, 11.164], [6.452, 0.233, 4.072], [10.483, 10.856, 6.14], [1.761, 7.611, 4.427]], "Si": [[4.119, 1.539, 10.17], [1.071, 4.208, 10.474], [13.331, 4.935, 3.048], [12.245, 1.415, 4.39], [10.684, 10.784, 11.739], [10.036, 2.176, 4.521], [12.573, 0.303, 2.375], [12.285, 6.815, 4.068], [10.561, 7.415, 0.356], [2.567, 7.568, 8.686], [11.429, 8.266, 2.403], [0.469, 6.574, 13.179], [2.301, 2.663, 9.183], [9.623, 4.285, 12.993], [11.716, 4.012, 1.559], [5.826, 4.59, 12.514], [1.018, 8.726, 2.16], [4.702, 10.713, 10.346], [4.272, 8.123, 7.166], [9.664, 3.194, 9.277], [10.502, 5.948, 5.347], [10.002, 1.947, 12.773], [12.71, 2.045, 0.775], [7.874, 3.097, 1.143], [3.741, 6.789, 0.302], [1.405, 6.916, 0.704], [7.628, 4.849, 14.089], [11.347, 5.329, 14.218], [0.862, 4.936, 1.947], [4.775, 10.108, 1.139], [7.347, 11.222, 13.257], [9.648, 3.538, 2.611], [2.208, 5.476, 12.089], [3.541, 9.37, 11.949], [4.765, 8.693, 13.851], [13.031, 5.548, 12.625], [1.145, 5.684, 8.534], [3.309, 7.227, 10.902], [10.173, 3.787, 6.181], [10.409, 13.219, 5.004]], "Te": [[9.624, 12.365, 13.363], [13.425, 6.342, 7.702], [12.423, 14.253, 6.208], [5.64, 6.224, 10.527], [8.41, 0.945, 14.5], [8.707, 5.752, 3.539], [11.813, 3.162, 7.986], [0.558, 2.848, 0.395], [6.233, 2.425, 11.255], [5.72, 6.389, 6.141], [1.327, 10.497, 12.535], [9.156, 9.736, 10.074], [6.995, 10.835, 6.63], [13.296, 11.101, 5.969], [13.91, 3.234, 4.878], [1.294, 9.749, 8.368], [7.98, 3.719, 7.483], [0.779, 0.839, 8.352], [9.866, 7.496, 7.196], [9.382, 5.289, 10.694], [3.675, 0.049, 1.213], [10.637, 13.23, 2.482], [5.333, 0.006, 8.494], [6.38, 12.042, 0.885], [2.342, 10.899, 1.493], [0.003, 13.51, 2.043], [9.504, 0.985, 10.478], [2.445, 14.152, 5.275], [6.084, 2.791, 2.9], [4.702, 6.529, 2.676], [6.231, 12.457, 11.338], [13.364, 9.914, 1.994], [9.557, 9.783, 3.017], [11.825, 9.047, 13.293], [2.746, 4.069, 3.319], [2.898, 0.281, 11.967], [2.653, 4.138, 7.156], [12.41, 11.892, 10.311]]}}, "structure_relaxed_by_dft": {"cubic_cell_side_angstrom": 14.611, "positions_angstrom": {"Sb": [[7.144, 8.668, 12.813], [4.183, 12.976, 3.335], [10.061, 12.082, 8.622], [1.526, 1.312, 2.747], [3.194, 9.895, 5.398], [1.206, 13.442, 10.422], [8.031, 7.391, 0.671], [8.93, 0.371, 5.879], [0.35, 8.197, 11.259], [12.237, 7.365, 10.821], [4.692, 1.321, 6.109], [5.424, 9.252, 3.538], [3.079, 11.975, 8.692], [5.966, 9.139, 8.882], [7.798, 8.447, 5.495], [3.767, 4.409, 14.042], [12.512, 1.199, 12.877], [13.824, 8.169, 5.934], [13.272, 3.478, 11.045], [6.611, 0.242, 4.122], [10.647, 10.846, 5.915], [1.645, 7.685, 4.473]], "Si": [[4.212, 1.567, 10.164], [1.21, 4.159, 10.642], [13.327, 5.004, 3.013], [12.326, 1.468, 4.255], [10.628, 10.717, 11.724], [10.11, 2.197, 4.407], [12.606, 0.366, 2.222], [12.367, 6.876, 4.107], [10.626, 7.448, 0.32], [2.494, 7.621, 8.775], [11.504, 8.285, 2.384], [0.459, 6.562, 13.281], [2.376, 2.694, 9.235], [9.633, 4.282, 12.979], [11.745, 4.076, 1.489], [5.841, 4.637, 12.571], [1.013, 8.773, 2.174], [4.568, 10.737, 10.446], [4.156, 8.242, 7.207], [9.519, 3.03, 9.241], [10.575, 5.971, 5.364], [10.008, 1.946, 12.769], [12.709, 2.113, 0.662], [7.905, 3.152, 1.102], [3.805, 6.83, 0.422], [1.453, 6.956, 0.74], [7.67, 4.918, 14.101], [11.354, 5.354, 14.165], [0.868, 4.993, 1.972], [4.781, 10.155, 1.193], [7.309, 11.262, 13.273], [9.688, 3.602, 2.55], [2.248, 5.489, 12.245], [3.476, 9.382, 12.075], [4.76, 8.735, 13.937], [13.074, 5.542, 12.62], [1.092, 5.693, 8.797], [3.244, 7.263, 11.0], [10.202, 3.77, 6.12], [10.627, 13.241, 4.854]], "Te": [[9.559, 12.448, 13.207], [13.239, 5.839, 8.375], [12.711, 14.25, 5.929], [5.542, 6.18, 10.546], [8.469, 0.967, 14.554], [8.735, 5.754, 3.586], [11.587, 2.657, 7.902], [0.548, 2.898, 0.395], [6.285, 2.453, 11.344], [5.715, 6.514, 6.27], [1.241, 10.466, 12.693], [9.106, 9.768, 9.977], [7.003, 10.881, 6.843], [13.404, 10.943, 5.457], [13.869, 3.357, 4.903], [1.154, 9.788, 8.462], [7.937, 3.665, 7.362], [0.795, 0.883, 8.448], [9.879, 7.442, 7.296], [9.48, 5.174, 10.627], [3.697, 0.147, 1.273], [10.709, 13.258, 2.308], [5.399, 14.572, 8.508], [6.484, 12.017, 0.953], [2.359, 10.965, 1.546], [14.587, 13.598, 1.748], [9.441, 0.854, 10.532], [2.535, 14.207, 5.3], [6.095, 2.755, 2.859], [4.803, 6.611, 2.773], [6.094, 12.499, 11.422], [13.41, 9.892, 1.789], [9.581, 9.817, 2.771], [11.841, 9.109, 13.317], [2.696, 4.102, 3.393], [2.968, 0.359, 11.989], [2.575, 4.239, 7.246], [12.406, 11.773, 10.296]]}}, "run_times": ["melt and quench on a learned NEP in LAMMPS, and an anneal on PET-MAD-S 1.6, 6 runs (100 atoms): 1,196 to 1,232 s each on 4 vCPUs (AMD EPYC).", "r²SCAN+rVV10 relaxation in VASP, 6 runs (100 atoms): 550 to 938 s each on 16 vCPUs (AMD EPYC, Intel Xeon).", "r²SCAN response to a field in VASP, with no result, 2 runs: 100 to 133 s each on 16 vCPUs (AMD EPYC).", "r²SCAN+rVV10 elastic constants in VASP, 6 runs (100 atoms): 564 to 1,254 s each on 16 vCPUs (AMD EPYC, Intel Xeon).", "HSE06 levels in VASP, 4 runs (100 atoms): 128 to 305 s each on 16 vCPUs (AMD EPYC, Intel Xeon).", "r²SCAN optical spectrum in VASP, 4 runs (100 atoms): 357 to 966 s each on 16 vCPUs (AMD EPYC, Intel Xeon).", "r²SCAN response to a field in VASP, 2 runs (100 atoms): 2,267 to 2,916 s each on 16 vCPUs (AMD EPYC).", "r²SCAN+rVV10 force constants in VASP, 2 runs (100 atoms): 495 to 603 s each on 16 vCPUs (AMD EPYC, Intel Xeon)."]}